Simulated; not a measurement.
{"formula": "Na2ZnO2", "space_group": "P2_1/c", "property": "band gap", "method": {"name": "HSE06, without phonons or spin–orbit coupling, but for the values that name the coupling", "program": "dft", "known_error": "In our tests on 31 oxides and halides of Zn, Cd, Ga, In, Ge, Sn or Sb, HSE06's gap was nearly always narrower than the measured one, by 0.55 eV on average."}, "caution": "The crystal's structure or ground state is in some doubt; see the notes after the results.", "values": {"band_gap_eV": 3.12, "gap_type": "direct", "valence_top_at": "Γ", "conduction_bottom_at": "Γ", "least_direct_gap_eV": 3.12, "band_gap_with_spin_orbit_eV": 3.12}, "structure": {"cell": {"a": 7.701, "b": 5.951, "c": 5.67, "beta": 95.09}, "sites": [["Na", "4e", 0.0271, 0.2422, 0.0082], ["Na", "4e", 0.3256, 0.6472, 0.9333], ["Zn", "4e", 0.3647, 0.108, 0.8566], ["O", "4e", 0.1489, 0.5345, 0.2529], ["O", "4e", 0.4395, 0.1208, 0.2017]], "relaxed_in": "r²SCAN", "starting_structure": "a calculated one from the Materials Project"}, "ground_state": {"method": "r²SCAN", "program": "dft", "energy_above_hull_meV_per_atom": 0, "band_gap_eV": 2.05, "magnetic_order": "none"}, "notes_on_the_results": {"notes": ["Spin–orbit coupling doesn't change the gap in r²SCAN on this structure, and so is taken not to change HSE06's.", "The remaining notes are on the crystal's structure and ground state.", "Learned potentials relaxed some other structures of this formula and put them higher, and DFT didn't calculate them, so one may still be lower."]}, "run_times": {"this_property": ["HSE06 single point with band energies (20 atoms, 36 k-points, bands at 6 k-points): 18 s on 16 vCPUs (AMD EPYC).", "r²SCAN+SOC single point with band energies (20 atoms, 36 k-points, with a search for the band edges over many further k-points): 18 s on 16 vCPUs (AMD EPYC).", "Together these used 9.6 vCPU-minutes.", "Of these, the runs added for a study of the band edges with spin–orbit coupling (methods run: r²SCAN+SOC) used 4.8 vCPU-minutes.", "A calculation may also rest on runs that weren't added for it."]}}